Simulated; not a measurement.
{"formula": "PrAg2Ge2", "space_group": "I4/mmm", "property": "vacancy", "of": {"defect": "Pr vacancy", "charge": 0}, "method": {"name": "r²SCAN supercell, relaxed in a fixed cell", "program": "our DFT code", "known_error": "In 25 pure metals the vacancy's energy was 0.3 eV from the measured one on average and up to 1.1 eV off; no alloy or metallic compound was checked, and of magnetic compounds only two oxides, whose O vacancies were 0.3 and 0.9 eV too high."}, "notes": ["It is in a supercell of 50 atoms that repeats every 9.6 Å.", "The 4f electrons of Pr are held in the core, so their moments are left out, and their number can't change beside a vacancy.", "In the compound the chemical potential of Pr is at most its element's, and wherever it is lower, the vacancy costs less by as much.", "The remaining notes are on the crystal's structure and ground state.", "Pr is calculated as trivalent, with its 4f electrons held in the core, so their moment and levels are left out. Its PAW file is pslibrary's, regenerated with an added f projector that was set by agreement with VASP."], "values": {"formation_energy_with_its_atom_put_in_its_element_eV": 4.12, "the_same_with_no_atom_moved_eV": 4.17, "element_as": "double hcp Pr (space group P6_3/mmc)", "change_of_net_moment_without_4f_moments_muB": 0.0}, "structure": {"cell": {"a": 4.312, "c": 11.03}, "sites": [["Pr", "2a", 0, 0, 0], ["Ag", "4d", 0, 0.5, 0.25], ["Ge", "4e", 0, 0, 0.3893]], "relaxed_in": "r²SCAN", "starting_structure": "a calculated one from the Materials Project"}, "ground_state": {"method": "r²SCAN", "program": "our DFT code", "energy_above_hull_meV_per_atom": 0, "magnetic_order_without_4f_moments": "none"}, "notes_on_the_results": {"notes": ["Relaxing moves the nearest atoms: 8 Ge by 0.01 Å inwards; 8 Ag by 0.03 Å inwards.", "A learned potential (PET-OMat) gave DFT its first guess, and found no other low minimum by pushing the atoms around this vacancy."]}, "run_times": {"this_property": ["The learned potential PET-OMat, relaxations of a supercell with a vacancy (49 atoms, 1 defect position): 19 s on 16 vCPUs (Intel Xeon).", "Our DFT code, r²SCAN relaxation in a fixed cell, 2 runs (18 k-points, 4 steps): 45 s (49 atoms) and 78 s (50 atoms) on 16 vCPUs (Intel Xeon).", "Our DFT code, r²SCAN single point, 5 runs: from 33 s (5 atoms, 1,440 k-points) to 2.7 min (49 atoms, 144 k-points) on 16 vCPUs (Intel Xeon), summing to 6.2 min.", "Our DFT code, r²SCAN single point (5 atoms, 180 k-points): 14 s on 4 vCPUs (Intel Xeon).", "Together these used 2.3 vCPU-hours.", "Its runs, timed or not, include those on the perfect crystal, but not any shared ones behind its element's energy."]}}